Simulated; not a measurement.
{"formula": "Ta2GaAl", "space_group": "Cmcm", "property": "Bader charges", "method": {"name": "r²SCAN, with Bader's analysis of the density", "program": "our DFT code", "known_error": "In our tests on over 100 crystals, our DFT code's and VASP's mean charges of an element differed by 0.01 e in the median, and by about 0.3 e at most, in perchlorates, where our DFT code's match a calculation with all the electrons."}, "notes": ["A Bader charge is not an oxidation state: in a salt it's usually smaller, and in an alloy it also counts how the atoms share the space.", "Our own script averages the atoms' charges, and gives any maximum of the density on a bond between two like atoms of a non-metal or metalloid to those atoms.", "Electrons between the atoms, as in an electride, count as an atom's unless the density has a maximum there.", "The values leave out spin–orbit coupling."], "values": {"mean_charges_e": {"Ta": 0.41, "Ga": -1.28, "Al": 0.47}, "mean_basin_volumes_Å3": {"Ta": 17.6, "Ga": 17.8, "Al": 11.9}}, "structure": {"cell": {"a": 7.942, "b": 6.53, "c": 5.011}, "sites": [["Ta", "8g", 0.1911, 0.3367, 0.25], ["Ga", "4c", 0, 0.6631, 0.25], ["Al", "4a", 0, 0, 0]], "relaxed_in": "r²SCAN", "starting_structure": "a calculated one from the Alexandria database"}, "ground_state": {"method": "r²SCAN", "program": "our DFT code", "energy_above_hull_meV_per_atom": 76, "magnetic_order": "none"}, "run_times": {"this_property": ["Our DFT code, r²SCAN single point with Bader charges (8 atoms, 640 k-points): 71 s on 4 vCPUs (AMD EPYC)."]}}